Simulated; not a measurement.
{"formula": "Gd3ZnAlS7", "space_group": "P6_3", "property": "phonon spectrum", "method": {"name": "harmonic phonons by finite displacements in r²SCAN", "program": "The DFT code for the forces and phonopy 4.13 for the interpolation, with our own scripts for the force constants and sums", "known_error": "In our tests of r²SCAN on magnetic insulators, mostly with a U, the highest optical frequency at Γ, without any longitudinal shift, was typically 1% from the measured one and at worst 35% (17 crystals), and the entropy, which lacks the spins' part, up to 22% too low (4)."}, "notes": ["The force constants are from frozen waves at 8 distinct wavevectors, on a superlattice that is at least 12 Å across.", "Its magnetic state has less symmetry than its space group, as has any distortion that comes with it, which can split modes, and where it makes two kinds of one named point, the softer is listed.", "The LO–TO splitting is from Born charges and ε∞ found by perturbation theory with PBEsol, on the crystal as relaxed in PBEsol, so the longitudinal modes and the highest frequency are less sure than the rest.", "The optical frequencies at Γ are without the shift of the longitudinal modes.", "The sums over the modes are given whether or not the crystal survives to each temperature, and leave out anharmonicity, thermal expansion and the spins' part.", "An instability between the calculated wavevectors could be missed, as could a weak one to a uniform strain.", "The Debye temperature is that of a Debye spectrum with the same mean frequency, and can lie far from the usual one, which rests on the sound waves.", "The dispersion's lines are in the reciprocal axes of the conventional cell, and run from Γ up to the wave that doubles the primitive cell. A point with * is interpolated, which is least sure for the lowest branches, and can make a real mode imaginary. At ζ = 0 the longitudinal modes have their shift for that direction. The moments make some equivalent directions unlike. Each line is only one of those, and its indices don't say which.", "The remaining notes are on the crystal's structure and ground state.", "The gap in r²SCAN is typically 20 to 30% too narrow, by our tests.", "r²SCAN can choose the wrong magnetic order, or give one to a crystal that really has none."], "caution": "The crystal's structure or ground state is in some doubt; see the notes after the results.", "values": {"has_imaginary_modes": false, "highest_frequency_cm-1": 479, "optical_frequencies_at_gamma_cm-1": [44, 47, 67, 67, 68, 75, 75, 80, 80, 89, 91, 91, 93, 93, 98, 98, 104, 118, 118, 128, 137, 139, 139, 149, 149, 159, 176, 180, 180, 180, 195, 195, 197, 205, 211, 211, 211, 212, 212, 223, 230, 230, 230, 230, 237, 237, 244, 244, 248, 260, 260, 268, 282, 282, 287, 328, 344, 354, 355, 355, 359, 361, 361, 432, 432, 446, 446, 462, 466], "highest_longitudinal_frequency_at_gamma_cm-1": 478, "frequencies_at_zone_boundary_cm-1": {"M": [39, 42, 45, 46, 52, 65, 66, 70, 71, 75, 76, 81, 85, 88, 89, 92, 93, 98, 98, 102, 111, 119, 127, 134, 138, 145, 151, 154, 170, 174, 178, 180, 188, 191, 193, 198, 200, 205, 210, 210, 218, 218, 224, 226, 227, 228, 234, 234, 240, 249, 255, 257, 262, 268, 272, 284, 285, 296, 332, 344, 346, 353, 356, 362, 363, 365, 432, 444, 447, 451, 464, 465], "L": [51, 51, 59, 59, 62, 62, 64, 64, 74, 74, 78, 78, 82, 82, 90, 90, 98, 98, 106, 106, 110, 110, 117, 117, 147, 147, 149, 149, 173, 173, 184, 184, 192, 192, 197, 197, 201, 201, 207, 207, 211, 211, 221, 221, 226, 226, 242, 242, 243, 243, 250, 250, 266, 266, 278, 278, 286, 286, 338, 338, 353, 353, 356, 356, 366, 366, 439, 439, 440, 440, 475, 475], "A": [52, 52, 54, 54, 59, 59, 60, 60, 62, 62, 80, 80, 90, 90, 96, 96, 96, 96, 109, 109, 110, 110, 116, 116, 145, 145, 149, 149, 173, 173, 175, 175, 190, 190, 200, 200, 202, 202, 210, 210, 219, 219, 225, 225, 229, 229, 233, 233, 243, 243, 246, 246, 273, 273, 280, 280, 283, 283, 336, 336, 356, 356, 356, 356, 364, 364, 439, 439, 439, 439, 478, 478]}, "dispersion_cm-1": {"(ζ, 0, 0)": {"ζ = 0": [0, 0, 0, 44, 47, 67, 67, 68, 75, 75, 80, 80, 89, 91, 92, 93, 93, 98, 98, 104, 118, 119, 128, 137, 139, 149, 149, 150, 159, 176, 180, 180, 188, 195, 195, 197, 205, 211, 211, 212, 212, 214, 223, 230, 230, 230, 231, 237, 244, 244, 248, 260, 260, 268, 269, 282, 287, 292, 328, 344, 354, 355, 355, 359, 361, 365, 432, 446, 446, 446, 462, 466], "ζ = 1/4*": [25, 27, 39, 47, 50, 64, 67, 68, 70, 72, 79, 80, 87, 90, 91, 93, 94, 96, 98, 106, 116, 119, 126, 136, 138, 146, 150, 153, 163, 177, 178, 180, 188, 191, 194, 199, 205, 206, 209, 212, 215, 219, 220, 228, 229, 230, 232, 236, 241, 247, 253, 259, 261, 267, 271, 283, 286, 294, 330, 344, 350, 353, 355, 362, 362, 365, 432, 444, 447, 449, 463, 466], "ζ = 1/2": [39, 42, 45, 46, 52, 65, 66, 70, 71, 75, 76, 81, 85, 88, 89, 92, 93, 98, 98, 102, 111, 119, 127, 134, 138, 145, 151, 154, 170, 174, 178, 180, 188, 191, 193, 198, 200, 205, 210, 210, 218, 218, 224, 226, 227, 228, 234, 234, 240, 249, 255, 257, 262, 268, 272, 284, 285, 296, 332, 344, 346, 353, 356, 362, 363, 365, 432, 444, 447, 451, 464, 465]}, "(ζ, ζ, 0)": {"ζ = 0": [0, 0, 0, 44, 47, 67, 67, 68, 75, 75, 80, 80, 89, 91, 92, 93, 93, 98, 98, 104, 118, 119, 128, 137, 139, 149, 149, 150, 159, 176, 180, 180, 188, 195, 195, 197, 205, 211, 211, 212, 212, 214, 223, 230, 230, 230, 231, 237, 244, 244, 248, 260, 260, 268, 269, 282, 287, 292, 328, 344, 354, 355, 355, 359, 361, 365, 432, 446, 446, 446, 462, 466], "ζ = 1/3*": [40, 48, 50, 50, 58, 58, 58, 72, 72, 73, 73, 77, 82, 92, 92, 94, 96, 96, 105, 105, 107, 110, 131, 131, 139, 147, 147, 153, 174, 174, 175, 184, 184, 192, 196, 196, 203, 205, 205, 209, 219, 219, 222, 230, 230, 230, 231, 231, 236, 254, 257, 257, 260, 270, 270, 285, 285, 296, 333, 344, 348, 348, 360, 360, 364, 364, 432, 446, 446, 450, 464, 464], "ζ = 1/2": [39, 42, 45, 46, 52, 65, 66, 70, 71, 75, 76, 81, 85, 88, 89, 92, 93, 98, 98, 102, 111, 119, 127, 134, 138, 145, 151, 154, 170, 174, 178, 180, 188, 191, 193, 198, 200, 205, 210, 210, 218, 218, 224, 226, 227, 228, 234, 234, 240, 249, 255, 257, 262, 268, 272, 284, 285, 296, 332, 344, 346, 353, 356, 362, 363, 365, 432, 444, 447, 451, 464, 465]}, "(0, 0, ζ)": {"ζ = 0": [0, 0, 0, 44, 47, 67, 67, 68, 75, 75, 80, 80, 89, 91, 91, 93, 93, 98, 98, 104, 118, 118, 128, 139, 139, 139, 149, 149, 162, 176, 180, 180, 195, 195, 195, 205, 207, 211, 211, 212, 212, 223, 229, 230, 230, 230, 230, 237, 237, 244, 244, 248, 260, 260, 282, 282, 282, 287, 328, 344, 355, 355, 356, 359, 361, 361, 432, 432, 446, 446, 466, 478], "ζ = 1/4*": [32, 33, 50, 56, 59, 61, 64, 66, 66, 66, 71, 76, 86, 91, 93, 94, 95, 99, 100, 105, 116, 117, 126, 132, 142, 142, 148, 151, 165, 170, 175, 188, 192, 192, 196, 201, 202, 206, 211, 214, 215, 222, 223, 227, 228, 229, 230, 236, 244, 244, 245, 248, 260, 273, 279, 279, 284, 285, 331, 342, 355, 355, 359, 359, 361, 362, 434, 434, 444, 444, 471, 479], "ζ = 1/2": [52, 52, 54, 54, 59, 59, 60, 60, 62, 62, 80, 80, 90, 90, 96, 96, 96, 96, 109, 109, 110, 110, 116, 116, 145, 145, 149, 149, 173, 173, 175, 175, 190, 190, 200, 200, 202, 202, 210, 210, 219, 219, 225, 225, 229, 229, 233, 233, 243, 243, 246, 246, 273, 273, 280, 280, 283, 283, 336, 336, 356, 356, 356, 356, 364, 364, 439, 439, 439, 439, 478, 478]}}, "density_of_states": {"bin_width_cm-1": 25, "percent_of_modes": [0, 3, 11, 12, 6, 6, 3, 9, 10, 10, 5, 5, 0, 3, 8, 0, 0, 5, 2, 1]}, "mean_frequency_cm-1": 206, "mean_frequency_by_element_cm-1": {"Gd": 97, "Zn": 151, "Al": 336, "S": 242}, "debye_temperature_of_the_mean_frequency_K": 396, "widest_gap_cm-1": 66, "branch_groups": [{"branches": 58, "range_cm-1": [0, 296], "kinetic_energy_percent": {"S": 57, "Gd": 31}}, {"branches": 8, "range_cm-1": [328, 366], "kinetic_energy_percent": {"S": 84, "Zn": 16}}, {"branches": 4, "range_cm-1": [432, 451], "kinetic_energy_percent": {"Al": 56, "S": 43}}, {"branches": 2, "range_cm-1": [462, 479], "kinetic_energy_percent": {"Al": 62, "S": 37}}], "zero_point_energy_meV_per_atom": 38.4, "vibrational_free_energy_meV_per_atom": {"50 K": 38, "100 K": 34, "200 K": 17, "298 K": -11, "600 K": -136, "1000 K": -361}, "vibrational_entropy_J_per_K_mol_atoms": {"50 K": 3.6, "100 K": 10.5, "200 K": 22.4, "298 K": 31.0, "600 K": 47.5, "1000 K": 60.0}, "isochoric_heat_capacity_J_per_K_mol_atoms": {"50 K": 6.5, "100 K": 13.6, "200 K": 20.3, "298 K": 22.5, "600 K": 24.3, "1000 K": 24.7}, "isochoric_specific_heat_at_298_K_J_per_g_K": 0.343, "mean_on_site_force_constant_N_per_m": {"Gd": 112, "Zn": 136, "Al": 212, "S": 126}, "rms_displacement_along_one_axis_at_298_K_Å": {"Gd": 0.094, "Zn": 0.124, "Al": 0.089, "S": 0.094}, "rms_displacement_along_one_axis_at_0_K_Å": {"Gd": 0.037, "Zn": 0.051, "Al": 0.051, "S": 0.052}, "rms_displacement_by_axis_at_298_K_Å": {"Gd": {"c": 0.096, "perpendicular to c": 0.093}, "Zn": {"c": 0.16, "perpendicular to c": 0.101}, "Al": {"c": 0.08, "perpendicular to c": 0.093}, "S": {"c": 0.097, "perpendicular to c": 0.093}}}, "structure": {"cell": {"a": 9.785, "c": 6.21}, "sites": [["Gd", "6c", 0.1524, 0.3792, 0], ["Zn", "2a", 0, 0, 0.1602], ["Al", "2b", "1/3", "2/3", 0.4224], ["S", "2b", "1/3", "2/3", 0.7843], ["S", "6c", 0.0948, 0.572, 0.2686], ["S", "6c", 0.1099, 0.2561, 0.5795]], "relaxed_in": "r²SCAN", "starting_structure": "a calculated one from the Materials Project"}, "ground_state": {"method": "r²SCAN", "program": "dft", "energy_above_hull_meV_per_atom": 41, "magnetic_order": "antiferromagnetic", "kind_of_order_is_decided_in_this_method": false}, "notes_on_the_results": {"notes": ["The zone's boundary is listed only where a wave doubles the cell. The softest mode there has 69% of its kinetic energy on Zn and 22% on Gd. Zn moves furthest.", "The forces are those of its calculated antiferromagnetic order at 0 K.", "The remaining notes are on the crystal's structure and ground state.", "The crystal's relaxation moved far from the starting structure.", "The magnetic order is undecided, since the lowest states are too close to rank with confidence."]}, "run_times": {"this_property": ["r²SCAN single point, 325 runs (spin-polarised): from 37 s (24 atoms, 64 k-points) to 2.9 min (48 atoms, 32 k-points) on 16 vCPUs (AMD EPYC), summing to 9.8 h.", "PBEsol single point, 2 runs (24 atoms, spin-polarised): 25 s (36 k-points) and 43 s (80 k-points) on 16 vCPUs (AMD EPYC).", "PBEsol relaxation (24 atoms, 36 k-points, spin-polarised, 9 steps): 57 s on 16 vCPUs (AMD EPYC).", "PBEsol single point with band energies, 3 runs (24 atoms, 80 k-points, spin-polarised): from 29 s (bands at 8 k-points) to 94 s (bands at 106 k-points) on 16 vCPUs (AMD EPYC), summing to 3.0 min.", "PBEsol DFPT permittivity and Born charges with their ground state (24 atoms, 36 k-points, further k-points of its own for the field's response, spin-polarised): 4.8 min on 16 vCPUs (AMD EPYC).", "phonopy, phonon spectrum and thermal properties from given force constants (24 atoms): 6 s on 4 vCPUs (AMD EPYC).", "phonopy, phonon density of states from given force constants (24 atoms): 2 s on 4 vCPUs (AMD EPYC).", "phonopy, phonon dispersion from given force constants (24 atoms): 1 s on 4 vCPUs (AMD EPYC).", "Together these used 159 vCPU-hours."]}}